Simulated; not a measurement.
{"formula": "K2SnSe3", "space_group": "P-1", "property": "band gap under pressure", "method": {"name": "r²SCAN+rVV10, from cells of slightly less and more volume with the shape and atoms relaxed, at 0 K", "program": "dft", "known_error": "In our tests of r²SCAN on nine mostly stiff crystals without moments, the gap's dE/d ln V was on average 1.0 eV from the measured one and its dE/dP 7 meV per GPa, though a soft crystal's error per GPa can be many times that."}, "notes": ["The slopes leave out spin–orbit coupling, which can change them.", "The remaining notes are on the crystal's structure and ground state.", "A real form can lie above another if it is made at high pressure or temperature. DFT can also misrank two forms, as r²SCAN puts rutile above anatase, and hcp Co above bcc.", "The gap in r²SCAN+rVV10 is typically 20 to 30% too narrow, by our tests."], "caution": "Some of these results are doubtful; see the notes after them.", "structure": {"cell": {"a": 6.83, "b": 7.545, "c": 8.573, "alpha": 75.65, "beta": 75.42, "gamma": 67.86}, "sites": [["K", "2i", 0.1094, 0.2087, 0.1071], ["K", "2i", 0.3673, 0.5247, 0.3121], ["Sn", "2i", 0.3464, 0.065, 0.6908], ["Se", "2i", 0.1438, 0.4097, 0.7123], ["Se", "2i", 0.2698, 0.9448, 0.4578], ["Se", "2i", 0.3616, 0.8067, 0.9356]], "relaxed_in": "r²SCAN+rVV10", "starting_structure": "a calculated one from the Materials Project"}, "values": {"gap_slope_with_pressure_meV_per_GPa": 0.1, "gap_slope_with_log_volume_eV": 0.0, "least_direct_gap_slope_with_log_volume_eV": 0.0, "hydrostatic_bulk_modulus_GPa": 16.6}, "ground_state": {"method": "r²SCAN+rVV10", "program": "dft", "energy_above_hull_meV_per_atom": 8, "band_gap_eV": 2.09, "band_gap_with_spin_orbit_eV": 2.04, "magnetic_order": "none"}, "notes_on_the_results": {"notes": ["With 2% less and more volume (steps of 0.02 in ln V), and the shape and atoms relaxed, the pressure changes by +0.35 and −0.31 GPa, which is a bulk modulus of 16.6 GPa. Each 1% of volume changes a by 0.39%, b by 0.40% and c by 0.30%, and the angles too.", "The r²SCAN+rVV10 gap changes by 0 meV when squeezed and by 0 meV when stretched, so dE/d ln V is 0.00 eV and dE/dP is 0.1 meV per GPa.", "The gap stays direct, so the least direct gap has nearly the same slope.", "A slope of under 1 eV in the volume is within the method's error, so even its sign is unsure.", "The remaining notes are on the crystal's structure and ground state.", "The crystal lies 8 meV per atom above another structure of this formula, one built by analogy with a form of K₂SnTe₃, in space group Cmce."]}, "run_times": {"this_property": ["r²SCAN+rVV10 relaxation in a fixed cell, 11 runs (12 atoms, 120 k-points): from 27 s (3 steps) to 51 s (6 steps) on 16 vCPUs (AMD EPYC), summing to 6.8 min.", "r²SCAN+rVV10 single point with band energies, 3 runs (12 atoms, 36 k-points, bands at 76 k-points): 12 to 20 s each on 16 vCPUs, summing to 45 s.", "Together these used 2.0 vCPU-hours."]}}